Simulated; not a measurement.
{"series": "Interstitials in the middle of the oxide, in a stack of monoclinic HfO₂(010) between W(110) electrodes with 5.6 more O per nm², by the element", "what_changes": "the element", "about": "These values are gathered from the members' own records, and the series may have further members that aren't given here. A pair of members is compared in the methods that have both. The methods disagree on it if two put it in opposite orders, each by more than any stated margin, and it's otherwise too close to tell if one is within that margin. Signs are counted likewise. A percentage is null where the mean size is within the margin. Agreement between methods doesn't show that they're right.", "quantities": [{"quantity": "the formation energy at the electrode's Fermi level, with atoms from their elements, in eV", "methods_and_checks": ["Plane-wave PAW DFT, with waves that fade out about a cutoff of 510 eV and end at 561, a shifted 2×2×1 k-mesh and 0.2 eV of Gaussian smearing, extrapolated to none. The meta-GGA r²SCAN relaxed all the atoms, and so did the screened hybrid HSE06 for a defect that was put over 3.5 Å into the oxide. The other values, with the meta-GGA LAK's and the GGA PBEsol's, are single points on r²SCAN's structures. Each functional's last run had a search for lower electronic states, and a free spin unless a note says otherwise. A hybrid gives the oxide the widest gap of these, and is the least suited to the metal. Against 10 measured barriers for electrons, in stacks with stoichiometric interfaces, HSE06 was 1.34 eV off on average (42% of their size), mostly too low. That failed our check, as it did no better between like cases than predicting no change. Against 8 measured barriers for electrons, in stacks with oxidised interfaces, HSE06 was 0.80 eV off on average (25% of their size), mostly too low. That failed our check, as it did no better between like cases than predicting no change. A defect's shift of the barrier had the measured sign in 9 of 9 cases in HSE06, as a median over sites, though 7 of those medians were under 0.1 eV. No formation energy or size of a shift was checked. The cell is neutral, so any charge on the defect comes from the electrodes, whose Fermi level sets it. Every value is for this cell's 9.4 × 10¹³ defects per cm², with no correction to a lone defect. Inside the oxide that density favours smaller charges, lowers a positive defect's levels and raises a negative one's. No value has vibrations or temperature."], "members": [{"member": "H, 10.4 Å from the electrode's outer plane at interface 1, in the monoclinic HfO₂", "note": "Its charge state is +1 in HSE06 and −1 in LAK and r²SCAN. In LAK charge +1 is only 0.06 eV higher. In r²SCAN charge +1 is only 0.06 eV higher.", "HSE06": 1.4, "LAK": 1.53, "r²SCAN": 1.43}, {"member": "O, 9.7 Å from the electrode's outer plane at interface 1, in the monoclinic HfO₂", "note": "Its charge state is −2 in HSE06, LAK and r²SCAN. In HSE06 and r²SCAN the bonding also changed over 5 Å from the defect (W1–O238), which is particular to this model, and the bands' shifts include that dipole. By a continuum model that is good to about a factor of two, with a charge of −2 its periodic copies raise the formation energy by roughly 0.3 eV, against a lone defect's between the same electrodes.", "HSE06": -1.05, "LAK": -1.36, "r²SCAN": -1.47}], "agreement": {"margin": 0.05, "all methods": {"on_each_member's_sign": {"agree": 2, "disagree": 0}, "on_each_pair's_order": {"agree": 1, "disagree": 0}}, "LAK against HSE06": {"on_each_member's_sign": {"agree": 2, "disagree": 0}, "on_each_pair's_order": {"agree": 1, "disagree": 0}, "mean_difference": -0.09, "mean_absolute_difference_as_percent_of_the_mean_size": 18.0, "mean_absolute_difference_in_changes_between_members_as_percent_of_their_mean_size": 18.0}, "r²SCAN against HSE06": {"on_each_member's_sign": {"agree": 2, "disagree": 0}, "on_each_pair's_order": {"agree": 1, "disagree": 0}, "mean_difference": -0.195, "mean_absolute_difference_as_percent_of_the_mean_size": 18.4, "mean_absolute_difference_in_changes_between_members_as_percent_of_their_mean_size": 18.4}}}]}